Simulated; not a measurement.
{"formula": "KPbTaSe4", "space_group": "P2_1/m", "property": "Bader charges", "method": {"name": "r²SCAN+rVV10, with Bader's analysis of the density", "program": "our DFT code", "known_error": "In our tests on over 100 crystals, our DFT code's and VASP's mean charges of an element differed by 0.01 e in the median, and by about 0.3 e at most, in perchlorates, where our DFT code's match a calculation with all the electrons."}, "notes": ["A Bader charge is not an oxidation state: in a salt it's usually smaller, and in an alloy it also counts how the atoms share the space.", "Our own script averages the atoms' charges, and gives any maximum of the density on a bond between two like atoms of a non-metal or metalloid to those atoms.", "The values leave out spin–orbit coupling.", "The remaining notes are on the crystal's structure and ground state.", "The gap in r²SCAN+rVV10 is typically 20 to 30% too narrow, by our tests.", "With spin–orbit coupling a gap in r²SCAN+rVV10 is usually too narrow, so it needn't be nearer the real one than the gap without."], "structure": {"cell": {"a": 7.121, "b": 7.212, "c": 8.796, "beta": 107.12}, "sites": [["K", "2e", 0.2378, 0.25, 0.4335], ["Pb", "2e", 0.2529, 0.25, 0.9388], ["Ta", "2e", 0.7108, 0.25, 0.8094], ["Se", "2e", 0.9117, 0.25, 0.0802], ["Se", "2e", 0.9126, 0.25, 0.6344], ["Se", "4f", 0.491, 0.5086, 0.764]], "relaxed_in": "r²SCAN+rVV10", "starting_structure": "a calculated one from the Alexandria database"}, "values": {"mean_charges_e": {"K": 0.84, "Pb": 1.03, "Ta": 1.81, "Se": -0.92}, "mean_basin_volumes_Å3": {"K": 22.1, "Pb": 25.9, "Ta": 15.7, "Se": 38.0}}, "ground_state": {"method": "r²SCAN+rVV10", "program": "our DFT code", "energy_above_hull_meV_per_atom": 25, "magnetic_order": "none"}, "run_times": {"this_property": ["Our DFT code, r²SCAN+rVV10 single point with Bader charges (14 atoms, 96 k-points): 20 s on 16 vCPUs (Intel Xeon)."]}}